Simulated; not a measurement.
{"formula": "Cd(OH)2", "space_group": "P-3m1", "property": "infrared spectrum", "method": {"name": "r²SCAN+rVV10, from the harmonic vibrations at Γ and the Born charges, with the response to a field in r²SCAN", "program": "dft", "known_error": "In our tests of r²SCAN on 200 measured infrared and Raman lines of 41 crystals, half of the frequencies were within 1.6% and nine in ten within 7%, soft ones worst, but no intensity was compared with a measurement."}, "notes": ["By symmetry, the optical modes are 2A1g + 2Eg, seen in Raman spectra alone; and 2A2u + 2Eu, seen in infrared spectra alone.", "Only a few kinds of bond are examined in naming a mode's motion, so it may also stretch others.", "The lines are at their harmonic, transverse frequencies. Stability away from Γ wasn't calculated. Intensities are areas, averaged over directions and for a mole of the formula as it's written. A relative one has the largest as 100, and is null where symmetry forbids the line. Brackets give the direction of the field that is absorbed. Only the main shares of the kinetic energy are given.", "Harmonic stretches of bonds to H lie several per cent above the real ones.", "The remaining notes are on the crystal's structure and ground state.", "The gap of an oxide of Zn, Cd, In or tetravalent Sn in r²SCAN+rVV10 is often half the real one."], "structure": {"cell": {"a": 3.502, "c": 4.568}, "sites": [["Cd", "1a", 0, 0, 0], ["O", "2d", "1/3", "2/3", 0.2418], ["H", "2d", "1/3", "2/3", 0.4532]], "relaxed_in": "r²SCAN+rVV10", "starting_structure": "a calculated one from the Materials Project"}, "values": {"infrared_active_lines": 4, "strongest_line_cm-1": 424, "its_intensity_km_per_mol": 833, "total_intensity_km_per_mol": 1779, "highest_polar_longitudinal_frequency_cm-1": 3776, "lines": [{"frequency_cm-1": 250, "symmetry": "Eg", "relative_intensity": null, "raman_active": true, "kinetic_energy": "O 97%", "motion": "shifts OH groups"}, {"frequency_cm-1": 263, "symmetry": "Eu (⊥ c)", "relative_intensity": 50, "raman_active": false, "kinetic_energy": "O 70%, Cd 23%", "motion": "shifts OH groups"}, {"frequency_cm-1": 285, "symmetry": "A2u (∥ c)", "relative_intensity": 18, "raman_active": false, "kinetic_energy": "O 72%, Cd 23%", "motion": "shifts OH groups"}, {"frequency_cm-1": 396, "symmetry": "A1g", "relative_intensity": null, "raman_active": true, "kinetic_energy": "O 94%", "motion": "shifts OH groups"}, {"frequency_cm-1": 424, "symmetry": "Eu (⊥ c)", "relative_intensity": 100, "raman_active": false, "kinetic_energy": "H 92%", "motion": "turns OH groups"}, {"frequency_cm-1": 797, "symmetry": "Eg", "relative_intensity": null, "raman_active": true, "kinetic_energy": "H 97%", "motion": "turns OH groups"}, {"frequency_cm-1": 3732, "symmetry": "A1g", "relative_intensity": null, "raman_active": true, "kinetic_energy": "H 94%", "motion": "stretches O–H"}, {"frequency_cm-1": 3758, "symmetry": "A2u (∥ c)", "relative_intensity": 45, "raman_active": false, "kinetic_energy": "H 94%", "motion": "stretches O–H"}]}, "ground_state": {"method": "r²SCAN+rVV10", "program": "dft", "energy_above_hull_meV_per_atom": 0, "magnetic_order": "none"}, "notes_on_the_results": {"notes": ["The Born charges, as means over directions and each element's atoms, are 2.33 for Cd, −1.53 for O and 0.37 for H."]}, "run_times": {"this_property": ["r²SCAN+rVV10 finite-difference Γ-point phonons with their ground state (5 atoms, 384 k-points): 8 s on 16 vCPUs (AMD EPYC).", "r²SCAN DFPT permittivity and Born charges with their ground state (5 atoms, 384 k-points, further k-points of its own for the field's response): 26 s on 4 vCPUs (AMD EPYC).", "Together these used 3.9 vCPU-minutes."]}}